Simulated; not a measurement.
{"formula": "CdSe", "space_group": "F-43m", "property": "point defect", "of": {"defect": "Ni on Cd's site"}, "method": {"name": "r²SCAN+rVV10 supercell at one k-point, searched from several starting structures in PBEsol, corrected for its size, and set against HSE06's band edges", "program": "VASP 6.6.1, with our DFT code for the band edges and the permittivity, and pydefect 0.10.1 for the correction", "known_error": "Twenty-nine levels of Ti to Cu, nearly all in tetrahedral semiconductors, were 0.2 eV from measured ones on average, but both in gaps of over 3.5 eV were 0.8 too high; formation energies were 0.5 eV off for Schottky and Frenkel pairs, nearly all in halides, and a like calculation of neutral oxygen vacancies was 0.8 eV off."}, "notes": ["Charges from +2 to −2 were calculated, in a supercell of 54 atoms whose images lie 12.9 Å apart. There, at one mean-value k-point, away from Γ, VASP relaxed 21 defect structures with PBEsol, and then, with r²SCAN+rVV10, the best at each charge that the defect held. A relaxation stops, often at its first step in the second functional, once it is predicted to gain under 4 meV more in the first or 8 meV in the second, and that gain is counted. One that runs out of steps may have up to 50 meV left. The size correction (after Kumagai and Oba) uses a static permittivity of 9.9.", "Where Ni has a partly filled d or f shell, its levels are less sure, since r²SCAN misplaces such a shell."], "caution": "Some of these results are doubtful; see the notes after them.", "values": {"host_band_gap_eV": 1.52, "stable_charges": [1, 0], "transition_levels": [{"charges": "+1/0", "above_valence_band_eV": 0.15, "below_conduction_band_eV": 1.37}], "formation_energy_with_fermi_level_at_valence_band_top_eV": {"+2": 1.24, "+1": 0.51, "0": 0.66, "-1": 2.36}, "formation_energy_with_fermi_level_in_mid_gap_eV": 0.66, "growth_for_these_energies": {"favours_the_defect": "most", "chemical_potentials_from_elements_at_0_K_eV": {"Ni": 0.0, "Cd": -0.73}, "in_equilibrium_with": ["solid NiSe from the Materials Project"]}, "unpaired_electrons": {"+1": 3, "0": 2}}, "measured": ["Measured on CdSe (P63mc): defect level above the valence band 0.3 eV (for Ni, single donor (0/+)).", "Measured on CdSe (P63mc): defect level above the valence band 0.32 eV (for Ni, donor (0/+), substitutional on cation site)."], "structure": {"cell": {"a": 6.101}, "sites": [["Cd", "4a", 0, 0, 0], ["Se", "4c", 0.25, 0.25, 0.25]], "relaxed_in": "r²SCAN+rVV10", "starting_structure": "a calculated one from the Materials Project"}, "ground_state": {"method": "r²SCAN+rVV10", "program": "our DFT code", "energy_above_hull_meV_per_atom": 0, "magnetic_order": "none"}, "notes_on_the_results": {"notes": ["Aligned by the mean electrostatic potential, HSE06's valence-band top lies 0.27 eV below r²SCAN+rVV10's, and its conduction-band bottom 0.25 eV above r²SCAN+rVV10's, whose gap is 1.01 eV with the supercell's settings. Unless it is said below, a deep level stays put while those edges move, so its depth changes by that edge's shift.", "No negative state was found to be stable in the gap (though the crossing (0/−1) lies only 0.18 eV inside the conduction band).", "At a charge of 0, with two unpaired electrons and 81% of the atoms' spin on one Ni, it has 4 Se at 2.41 to 2.44 Å, where Cd had 4 Se at 2.64 Å. At a charge of +1, with three unpaired electrons and 61% of the atoms' spin on one Ni, it has 4 Se at 2.38 Å, where Cd had 4 Se at 2.64 Å.", "With the Fermi level at the valence-band top, the formation energy is 5.11 eV at a charge of −2. By these runs that charge is never stable, and in a larger cell the defect may not keep it.", "At a charge of +2, where it isn't stable, the last carriers may be the band's own, which only so small a cell holds near the defect. The level (+1/0) lies inside r²SCAN's own valence band, and would leave the gap if it moved with that edge to HSE06's. An electron that might trap itself beside it wasn't sought. Places off the site weren't searched at a charge of 0, and so small an ion may lie lower at one. Only the nearest neighbours are listed, so longer bonds may be left out.", "The remaining notes are on the crystal's structure and ground state.", "At its size, the gap in r²SCAN+rVV10 is typically 20 to 40% too narrow, by our tests, and can be under half the real one."]}, "run_times": {"this_property": ["Our DFT code, r²SCAN single point, 2 runs (2 atoms): 3 s (6×6×6 k-mesh) and 4 s (9×9×9 k-mesh) on 4 vCPUs (Intel Xeon).", "Our DFT code, r²SCAN single point with band energies, 3 runs (2 atoms): from 3 s (6×6×6 k-mesh, bands at 2 k-points) to 4 s (7×7×7 k-mesh, bands at 4 k-points) on 4 vCPUs, summing to 11 s.", "Our DFT code, HSE06 single point with band energies (2 atoms, 7×7×7 k-mesh, bands at 1 k-point): 12 s on 16 vCPUs (AMD EPYC).", "Our DFT code, r²SCAN DFPT Γ-point phonons, permittivity and Born charges with their ground state (2 atoms, 7×7×7 k-mesh, 10×10×10 k-mesh for the density and further k-points of its own for the field's response): 19 s on 4 vCPUs (AMD EPYC).", "pydefect, finite-size charge corrections, 22 runs: 2 to 3 s each on 4 vCPUs, summing to 48 s.", "Its runs, timed or not, include those on the perfect crystal, and any on an element, but not those behind its hull of competing phases."]}}